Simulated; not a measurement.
{"title": "H₂O breaking the Si–Si back bond of (*Si)₂Si(OH)₂, on Si(100)-(2×1), with one H on each dimer atom (after 1 H₂O)", "sort": "cleavage of a back bond", "process": "chemical etching, by neutral molecules or atoms in a vacuum, with no ions, light or solvent", "equation": "(*Si)₂Si(OH)₂ + H₂O(g) → (*Si)Si(OH)₃ + *SiH", "notation": "A star marks an atom that is bound to the rest of the solid, a dot a dangling bond, and (g) one molecule or atom in the gas.", "surface": "Si(100)-(2×1), with one H on each dimer atom. On the reacting Si atom, OH took the place of H. The surface had already been through (*Si)₂(*SiH)Si(OH) + H₂O(g) → (*Si)₂Si(OH)₂ + *SiH₂. Each earlier step gave the lowest such product that a search found, whatever its barrier.", "molecules": ["H₂O, water"], "series": [{"series": "A molecule breaks one of a surface atom's bonds (the proton's relay: none; the surface: Si(100)-(2×1), with one H on each dimer atom; the site: 1; the bond: to *Si (a back bond); the atom's end groups: (OH)₂; the atom's bonds to the solid: 2; the earlier steps: 1 × H₂O)", "what_changes": "the etchant", "here": "H₂O"}, {"series": "A molecule breaks one of a surface atom's bonds (the etchant: H₂O; the surface: Si(100)-(2×1), with one H on each dimer atom; the site: 1; the bond: to *Si (a back bond); the atom's end groups: (OH)₂; the atom's bonds to the solid: 2; the earlier steps: 1 × H₂O)", "what_changes": "the proton's relay", "here": "none"}, {"series": "A molecule breaks one of a surface atom's bonds (the etchant: H₂O; the proton's relay: none; the atom's end groups: (OH)₂; the atom's bonds to the solid: 2; the earlier steps: 1 × H₂O; the kind of bond: one to the solid)", "what_changes": "the surface and its site, and where an atom has unlike bonds the one that breaks", "here": "Si(100)-(2×1), with one H on each dimer atom; site 1; (*Si)₂Si(OH)₂; bond to *Si (a back bond)"}, {"series": "A molecule breaks one of a surface atom's bonds (the etchant: H₂O; the proton's relay: none; the surface: Si(100)-(2×1), with one H on each dimer atom; the site: 1; the atom's end groups at first: (OH); the kind of bond: one to the solid; the earlier steps' gas: H₂O)", "what_changes": "the number of earlier steps on that atom, and where an atom has unlike bonds the one that breaks", "here": "1, (*Si)₂Si(OH)₂, bond to *Si (a back bond)"}], "method": {"slab": "The slab was cut from the bulk crystal, with 7 atomic layers and an H-capped back. The lowest 2 layers and their H are held. For this record DFT relaxed all but the 32 held atoms of the slab's 84 (Si₅₆H₂₆O₂), in a periodic cell of 10.87 by 10.87 Å at 90° (1.18 nm²) that is 25 Å high.", "dft": "Plane-wave PAW DFT, with a cutoff of 540 eV (around which the plane waves fade out), a 2×2 mesh of k-points shifted from Γ by 0.5 and 0.5 of a step, Gaussian smearing of 0.01 eV and a dipole correction. Each gas is one molecule in a box, at the same cutoff. Structures were converged on r²SCAN+rVV10's own forces, to 0.03 eV/Å unless a doubt says otherwise, by our optimiser, in which a learned potential only chooses the next point. Each energy is then a single point with a search for lower electronic states, magnetic ones included. The values in HSE06-D3(BJ), rev-vdW-DF2, RPBE and ωB97M-V are such single points on r²SCAN+rVV10's structures, and not those methods' own minima or saddles. RPBE has no dispersion term, so can put a state that dispersion binds, as it does a large adsorbed molecule, far too high.", "search": "Paths were searched with the potential PET-MAD (PET-MAD-S 1.6, learned from r²SCAN without spin), with D3(BJ) added. From 2 choices of reacting atoms it relaxed 109 poses with the bonds half made, tried to climb from 15 of them to saddles, and drove the bonds from 10 other starts, and found 21 paths, repeats included. 5 of the lowest paths were then tried in DFT. The record gives one that runs downhill from the gas if there is one, and otherwise the lowest, preferring those without side reactions. Each saddle has a negative curvature in DFT, and was followed down on both sides. A lower path, or another reaction altogether, may exist. Any barrier between the gas and the path's start wasn't searched for in DFT. Beside those counts, a second search from 29 new starts, with another learned potential, offered DFT two further paths. The path that is given came from it. The lowest product was also sought by a second search, from new starts.", "clusters": "A value “on a cluster” is the slab's in ωB97M-V, plus the named method's less ωB97M-V's on H16O3Si6, which is cut from each structure around the reacting atoms, with H on its 11 cut bonds. A gas is its own cluster. Those runs are the DFT code's, all-electron and scalar-relativistic, with the functionals in x2c-TZVPPall with added diffuse functions, and with no counterpoise correction. CCSD(T) is on restricted Hartree–Fock orbitals, with a frozen core and frozen natural orbitals, in x2c-TZVPPall, and MP2 adds the step to x2c-QZVPPall with diffuse functions, without extrapolating. Whatever the cluster leaves out, such as most of a molecule's binding by dispersion, stays the hybrid's. As a test of the cut, the change from r²SCAN+rVV10 to ωB97M-V in the barrier differs by 0.04 eV between cluster and slab, or 3% of that value.", "zero_point_terms": "They are harmonic, from the vibrations of 14 atoms at and around the reacting bonds, with all the others held.", "warnings": "The optimiser's points go through the program's interface for dynamics, which can warn of a trajectory's energy whenever the search jumps to an unrelated structure. A real change of electronic state at a given structure shows against its single point, and is then listed as a doubt."}, "known_errors": ["Where 17 saddles from the same search were set against experiments, mostly for small molecules on silicon and metals, r²SCAN+rVV10's energy from the gas was off by 0.38 eV on average (70% of their mean size), and too low in 16. Against seven measured activation energies of eliminations from silanes, halodisilanes and germanes in the gas, r²SCAN+rVV10 with zero-point terms was off by 0.18 eV on average (8%), and missed our mark on the changes between like reactions (0.28 eV off, or about 100% of their mean size). On those molecules ωB97M-V (7%) and CCSD(T) (5%) met our marks. The highest step of one atom's removal didn't predict the measured activation energies of eight whole etches of Si and SiO₂, and missed our mark. Three of those, all by halogens or their atoms, had a stage for which no path to a stable product was found, and the other five were off by 0.8 eV on average (about 80%).", "In a random 44 steps with a whole barrier, a harder search from another seed moved that by a mean 0.04 eV (3%), and lowered no highest saddle by over 0.05 eV, but in two it found only a barrier 0.3 or 0.5 eV (5 or 48%) higher. Of eight with a partial or stray path, it lowered one by 1.05 eV (75% of those barriers' mean). Of 11 with no barrier, it gave a saddle in one. ", "Energies are electronic ones, extrapolated to no smearing, with no zero-point, thermal or entropy terms and no spin–orbit coupling. They hold for this slab and coverage, and the slab's size wasn't varied for this case.", "A surface that earlier steps prepared may not be in its lowest form. "], "doubts": ["This is the flat monohydride, whereas a wafer that was last cleaned in HF is rougher and richer in H."], "reacting_bonds": {"mechanism_searched": "The reacting Si atom gains OH, and the Si atom from which it parts gains H.", "site_and_mechanism": "directly", "bonds_to_form": ["Si49–O85", "Si48–H86"], "bonds_to_break": ["O85–H86", "Si49–Si48"]}, "outcome": "One saddle was found on the path.", "values": [{"quantity": "barrier", "definition": "The energy of the saddle less that of the adsorbed complex. The path itself starts 0.23 eV above the latter, and no barrier between those two was calculated.", "eV": {"r²SCAN+rVV10": 1.32, "CCSD(T) on a cluster": 1.52, "HSE06-D3(BJ)": 1.31, "rev-vdW-DF2": 1.33, "RPBE": 1.51, "ωB97M-V": 1.41}, "agreement": "The slab's 4 methods with dispersion span 0.10 eV, or 8% of r²SCAN+rVV10's value.", "zero_point_term_to_add_eV": {"r²SCAN+rVV10": -0.03}}, {"quantity": "saddle's energy from the gas", "definition": "The energy of the saddle less that of the reactants apart. It's negative where the saddle lies below the gas's level.", "eV": {"r²SCAN+rVV10": 0.82, "CCSD(T) on a cluster": 1.07, "HSE06-D3(BJ)": 0.85, "rev-vdW-DF2": 0.87, "RPBE": 1.32, "ωB97M-V": 0.94}, "agreement": "The slab's 4 methods with dispersion agree on the sign, and span 0.12 eV, or 15% of r²SCAN+rVV10's value. RPBE, without dispersion, has the same sign as r²SCAN+rVV10.", "zero_point_term_to_add_eV": {"r²SCAN+rVV10": 0.08}}, {"quantity": "reverse barrier", "definition": "The energy of the saddle less that of the path's end.", "eV": {"r²SCAN+rVV10": 1.73, "CCSD(T) on a cluster": 1.98, "HSE06-D3(BJ)": 1.57, "rev-vdW-DF2": 1.63, "RPBE": 1.62, "ωB97M-V": 1.93}, "agreement": "The slab's 4 methods with dispersion span 0.36 eV, or 21% of r²SCAN+rVV10's value.", "zero_point_term_to_add_eV": {"r²SCAN+rVV10": 0.06}}, {"quantity": "adsorption energy", "definition": "The energy of the adsorbed complex less that of the reactants apart. It's negative where the gas binds, before it reacts. Only places near the reacting sites were searched.", "eV": {"r²SCAN+rVV10": -0.5, "CCSD(T) on a cluster": -0.45, "HSE06-D3(BJ)": -0.47, "rev-vdW-DF2": -0.46, "RPBE": -0.19, "ωB97M-V": -0.46}, "agreement": "The slab's 4 methods with dispersion agree on the sign, and span 0.04 eV, or 8% of r²SCAN+rVV10's value. RPBE, without dispersion, has the same sign as r²SCAN+rVV10.", "zero_point_term_to_add_eV": {"r²SCAN+rVV10": 0.11}}, {"quantity": "reaction energy", "definition": "The energy of the path's end less that of the reactants apart. It's negative where the step releases energy. The product is the minimum in which this path ends, and may not be the lowest.", "eV": {"r²SCAN+rVV10": -0.91, "CCSD(T) on a cluster": -0.91, "HSE06-D3(BJ)": -0.73, "rev-vdW-DF2": -0.77, "RPBE": -0.3, "ωB97M-V": -0.99}, "agreement": "The slab's 4 methods with dispersion agree on the sign, and span 0.26 eV, or 29% of r²SCAN+rVV10's value. RPBE, without dispersion, has the same sign as r²SCAN+rVV10.", "zero_point_term_to_add_eV": {"r²SCAN+rVV10": 0.03}}], "rate_constants": {"about": "log₁₀ of rates in s⁻¹ over one saddle at one site, by harmonic transition-state theory. Each takes its method's energies, and r²SCAN+rVV10's quantum vibrations of the atoms that the zero-point terms cover, with those under 50 cm⁻¹ raised to that. The spread is that of the methods with dispersion. It isn't the whole error, since tunnelling, other paths, anharmonic motion and the other atoms' entropy are left out. None is given where a barrier is too low for the theory, or from a molecule that the method binds by under 3kT. They haven't been checked against measurements, and aren't rates of growth or etching.", "tables": [{"of": "From the gas over the saddle. It's for a free site and an ideal gas at 1 Torr, and holds while adsorbed molecules mostly desorb again. None is given where they would mostly fill the site.", "rates": [{"celsius": 25, "log10_per_second": {"r²SCAN+rVV10": -13.1, "CCSD(T) on a cluster": -17.3, "HSE06-D3(BJ)": -13.6, "rev-vdW-DF2": -13.9, "RPBE": -21.6, "ωB97M-V": -15.2}, "spread_in_decades": 4.2}, {"celsius": 250, "log10_per_second": {"r²SCAN+rVV10": -6.9, "CCSD(T) on a cluster": -9.2, "HSE06-D3(BJ)": -7.1, "rev-vdW-DF2": -7.3, "RPBE": -11.7, "ωB97M-V": -8.0}, "spread_in_decades": 2.3}, {"celsius": 600, "log10_per_second": {"r²SCAN+rVV10": -3.4, "CCSD(T) on a cluster": -4.8, "HSE06-D3(BJ)": -3.6, "rev-vdW-DF2": -3.7, "RPBE": -6.3, "ωB97M-V": -4.1}, "spread_in_decades": 1.4}]}, {"of": "From the adsorbed complex over the saddle. The molecule can desorb instead, so this doesn't rank gases by how readily they react.", "rates": [{"celsius": 25, "log10_per_second": {"r²SCAN+rVV10": -10.0, "CCSD(T) on a cluster": -13.4, "HSE06-D3(BJ)": -10.0, "rev-vdW-DF2": -10.2, "RPBE": -13.4, "ωB97M-V": -11.5}, "spread_in_decades": 3.4}, {"celsius": 250, "log10_per_second": {"r²SCAN+rVV10": -0.7, "CCSD(T) on a cluster": -2.6, "HSE06-D3(BJ)": -0.7, "rev-vdW-DF2": -0.9, "RPBE": null, "ωB97M-V": -1.6}, "spread_in_decades": 1.9}, {"celsius": 600, "log10_per_second": {"r²SCAN+rVV10": 4.2, "CCSD(T) on a cluster": 3.0, "HSE06-D3(BJ)": 4.2, "rev-vdW-DF2": 4.1, "RPBE": null, "ωB97M-V": 3.7}, "spread_in_decades": 1.2}]}, {"of": "Backwards from the path's end over the saddle.", "rates": [{"celsius": 25, "log10_per_second": {"r²SCAN+rVV10": -17.8, "CCSD(T) on a cluster": -22.1, "HSE06-D3(BJ)": -15.3, "rev-vdW-DF2": -16.2, "RPBE": -16.0, "ωB97M-V": -21.3}, "spread_in_decades": 6.8}, {"celsius": 250, "log10_per_second": {"r²SCAN+rVV10": -4.8, "CCSD(T) on a cluster": -7.3, "HSE06-D3(BJ)": -3.4, "rev-vdW-DF2": -3.9, "RPBE": -3.8, "ωB97M-V": -6.8}, "spread_in_decades": 3.9}, {"celsius": 600, "log10_per_second": {"r²SCAN+rVV10": 2.0, "CCSD(T) on a cluster": 0.6, "HSE06-D3(BJ)": 2.9, "rev-vdW-DF2": 2.6, "RPBE": 2.7, "ωB97M-V": 0.8}, "spread_in_decades": 2.3}]}]}, "notes": ["A separate search over sites and conformers found no product of this equation alone that lies more than 0.05 eV below this path's."], "states": {"about": "All of these are r²SCAN+rVV10's, unless a key names another method. An atom's number is its place in the cell, and a bonded neighbour is any atom within about 1.3 times the sum of the covalent radii, which at a saddle can be a mere contact. Energies count from the surface before the step, with any arriving gas far away. An imaginary wavenumber is from DFT's curvature along a direction that the optimiser's model gave, so its size is a lower limit. Stiff vibrations are the harmonic ones above 1300 cm⁻¹, of the atoms around the reacting bonds alone. Bader's charges are left out where their basins were doubtful, and on a slab with covalent bonds between like atoms, where their signs can mislead. Löwdin's are on another scale, and are too positive by the electrons that their orbitals miss, as their mean shows. A slab's gap and edges are those of the whole thin slab at its k-points, surface states and underside included, so they aren't the material's own. Those points omit Γ, so they can overstate even the slab's gap, and serve only to compare states. Where a molecule has no bound empty level, its LUMO is a state of its box. The dipole is the whole cell's, and is positive where its positive end is on top.", "in_order": [{"state": "the surface before the step", "is": "a minimum", "lengths_Å": {"Si49–Si48": 2.36}, "stiff_vibrations_per_cm": [2156, 3697, 3828], "bonded_neighbours_Å": {"Si48": "Si36 2.35, Si56 2.36, Si49 2.36, Si33 2.37", "Si49": "O82 1.64, O80 1.65, Si41 2.36, Si48 2.36"}, "loewdin_charges_e": {"Si48": -0.07, "Si49": 1.12, "mean of all atoms": 0.04}, "gap_eV": {"r²SCAN+rVV10": 1.68, "HSE06-D3(BJ)": 2.12}, "band_edges_from_the_vacuum_eV": {"r²SCAN+rVV10": {"highest_filled": -5.11, "lowest_empty": -3.44}, "HSE06-D3(BJ)": {"highest_filled": -5.37, "lowest_empty": -3.26}}, "dipole_e_Å": 0.09}, {"state": "the arriving gas", "is": "a molecule of H₂O", "lengths_Å": {"O85–H86": 0.96}, "stiff_vibrations_per_cm": [1642, 3811, 3913], "bonded_neighbours_Å": {"O85": "H86 0.96, H87 0.96", "H86": "O85 0.96"}, "loewdin_charges_e": {"O85": -0.73, "H86": 0.43, "mean of all atoms": 0.04}, "homo_lumo_gap_eV": {"r²SCAN+rVV10": 7.22, "HSE06-D3(BJ)": 7.97}}, {"state": "the adsorbed complex", "is": "a minimum off the path, the lowest that was found with the gas whole, which may lie at another site", "energy_eV": -0.5, "lengths_Å": {"O85–H86": 0.96, "O85–H81": 1.81, "H87–O82": 2.07}, "stiff_vibrations_per_cm": [1637, 2126, 3423, 3663, 3690, 3848], "bonded_neighbours_Å": {"H81": "O80 0.98", "O82": "H84 0.97, Si49 1.66", "O85": "H86 0.96, H87 0.97", "H86": "O85 0.96", "H87": "O85 0.97"}, "loewdin_charges_e": {"H81": 0.4, "O82": -0.75, "O85": -0.7, "H86": 0.42, "H87": 0.42, "mean of all atoms": 0.04}, "gap_eV": {"r²SCAN+rVV10": 1.68, "HSE06-D3(BJ)": 2.12}, "dipole_e_Å": 0.02}, {"state": "the path's start", "is": "a minimum", "energy_eV": -0.26, "lengths_Å": {"Si49–O85": 3.51, "Si48–H86": 4.34, "O85–H86": 0.96, "Si49–Si48": 2.36}}, {"state": "the saddle", "is": "a saddle", "energy_eV": 0.82, "lengths_Å": {"Si49–O85": 1.82, "Si48–H86": 2.29, "O85–H86": 0.98, "Si49–Si48": 3.15}, "angles_deg": {"H86–O85–Si49": 110, "Si48–Si49–O85": 69, "O85–H86–Si48": 132, "Si49–Si48–H86": 48}, "imaginary_wavenumber_per_cm": 103, "stiff_vibrations_per_cm": [1464, 2129, 3199, 3336, 3714, 3826], "bonded_neighbours_Å": {"Si48": "Si36 2.34, Si56 2.37, Si33 2.39", "Si49": "O82 1.62, O80 1.66, O85 1.82, Si41 2.34", "O85": "H86 0.98, H87 0.99, Si49 1.82", "H86": "O85 0.98"}, "loewdin_charges_e": {"Si48": -0.33, "Si49": 1.36, "O85": -0.56, "H86": 0.41, "mean of all atoms": 0.04}, "gap_eV": {"r²SCAN+rVV10": 1.22, "HSE06-D3(BJ)": 1.62}, "dipole_e_Å": 0.04}, {"state": "the path's end", "is": "a minimum", "energy_eV": -0.91, "lengths_Å": {"Si49–O85": 1.64, "Si48–H86": 1.49, "O85–H86": 2.39, "Si49–Si48": 3.75}, "stiff_vibrations_per_cm": [2158, 2166, 3743, 3753, 3838], "bonded_neighbours_Å": {"Si48": "H86 1.49, Si36 2.33, Si56 2.34, Si33 2.37", "Si49": "O82 1.63, O85 1.64, O80 1.64, Si41 2.36", "O85": "H87 0.96, Si49 1.64", "H86": "Si48 1.49"}, "loewdin_charges_e": {"Si48": 0.18, "Si49": 1.49, "O85": -0.76, "H86": -0.09, "mean of all atoms": 0.04}, "gap_eV": {"r²SCAN+rVV10": 1.79, "HSE06-D3(BJ)": 2.23}, "dipole_e_Å": 0.0}]}, "structures": {"about": "Positions in Å of the reacting groups and the atoms that hold them, with the vacuum along +z. The minima and saddles are r²SCAN+rVV10's. The slab is periodic in its plane, so two bonded atoms may be printed a cell apart.", "the path's start": "Si33 -0.03 5.43 12.49; Si36 2.75 2.78 12.32; Si41 4.13 6.76 13.68; Si48 1.39 4.03 13.79; Si49 2.71 5.52 15.07; Si56 0.51 2.19 14.98; O80 1.65 6.62 15.72; O82 3.43 4.91 16.41; O85 -0.42 5.00 16.56; H86 -1.16 5.41 17.02; H87 0.22 5.71 16.44", "the saddle": "Si33 0.04 5.37 12.48; Si36 2.74 2.77 12.31; Si41 4.13 6.82 13.77; Si48 1.58 4.12 13.83; Si49 2.94 6.26 15.71; Si56 0.55 2.27 14.89; O80 2.85 7.73 16.47; O82 3.61 5.23 16.75; O85 1.16 6.12 16.07; H86 0.73 5.50 15.45; H87 0.66 6.98 16.16", "the path's end": "Si33 0.02 5.45 12.48; Si36 2.73 2.68 12.21; Si41 4.12 6.86 13.83; Si48 1.42 3.94 13.66; Si49 2.94 6.59 15.86; Si56 0.52 2.21 14.95; O80 2.87 8.10 16.50; O82 3.76 5.67 16.92; O85 1.35 6.19 15.73; H86 2.53 4.59 14.42; H87 0.78 6.73 16.30"}, "run_times": ["relaxations with the learned potential PET-MAD and D3(BJ), 2 runs (81 to 84 atoms): 64 to 135 s each on 8 vCPUs (AMD EPYC, Intel Xeon).", "r²SCAN+rVV10 relaxation, with the learned potential PET-MAD choosing the steps, 15 runs (81 to 87 atoms): 27 to 163 s each on 16 vCPUs (AMD EPYC, AMD EPYC 9755, Intel Xeon, Intel Xeon 6975P-C).", "r²SCAN+rVV10 single point, with a search for lower electronic states, 18 runs (81 to 87 atoms): 47 to 125 s each on 16 vCPUs (AMD EPYC, AMD EPYC 9755, Intel Xeon).", "search for the lowest product with the learned potential PET-MAD and D3(BJ), 2 runs (84 to 87 atoms): 176 to 268 s each on 16 vCPUs (AMD EPYC).", "r²SCAN+rVV10 relaxation of a molecule in the DFT code, with the learned potential PET-MAD choosing the steps (3 atoms): 9 s on 8 vCPUs (AMD EPYC).", "r²SCAN+rVV10 single point of a molecule in the DFT code, with a search for lower electronic states (3 atoms): 13 s on 8 vCPUs (AMD EPYC).", "search for the step's paths with the learned potential PET-MAD and D3(BJ) (87 atoms): 2,606 s on 16 vCPUs (AMD EPYC).", "starts for a second search with the learned potential PET-MAD and D3(BJ) (87 atoms): 266 s on 8 vCPUs (AMD EPYC).", "searches for saddles and their ends with a learned potential, and not DFT (87 atoms): 154 s on one shared H100.", "single points on a second search's paths with the learned potential PET-MAD and D3(BJ) (87 atoms): 76 s on 4 vCPUs (AMD EPYC).", "r²SCAN+rVV10 search for saddles and their ends in the DFT code, with the learned potential PET-MAD choosing the steps (87 atoms): 887 s on 16 vCPUs (Intel Xeon).", "first guesses at the step's saddles with the learned potential PET-MAD and D3(BJ) (87 atoms): 313 s on 16 vCPUs (AMD EPYC).", "relaxations with a learned potential, and not DFT (87 atoms): 41 s on one shared H100.", "checks of the proposed structures with the learned potential PET-MAD and D3(BJ) (87 atoms): 20 s on 8 vCPUs (AMD EPYC).", "rev-vdW-DF2 single point of a molecule in the DFT code, with a search for lower electronic states (3 atoms): 9 s on 8 vCPUs (AMD EPYC).", "RPBE single point of a molecule in the DFT code, with a search for lower electronic states (3 atoms): 6 s on 8 vCPUs (AMD EPYC).", "HSE06-D3(BJ) single point of a molecule in the DFT code, with a search for lower electronic states (3 atoms): 11 s on 8 vCPUs (AMD EPYC).", "ωB97M-V single point of a molecule in the DFT code, with a search for lower electronic states (3 atoms): 30 s on 8 vCPUs (AMD EPYC).", "rev-vdW-DF2 single point, with a search for lower electronic states (84 atoms): 203 s on 16 vCPUs (Intel Xeon).", "RPBE single point, with a search for lower electronic states (84 atoms): 125 s on 16 vCPUs (Intel Xeon).", "HSE06-D3(BJ) single point, with a search for lower electronic states (84 atoms): 626 s on 16 vCPUs (Intel Xeon).", "ωB97M-V single point, with a search for lower electronic states (84 atoms): 2,514 s on 16 vCPUs (Intel Xeon).", "rev-vdW-DF2 single points on 3 structures in the DFT code, with a search for lower electronic states (87 atoms): 100 s on 16 vCPUs (AMD EPYC).", "RPBE single points on 3 structures in the DFT code, with a search for lower electronic states (87 atoms): 207 s on 16 vCPUs (Intel Xeon 6975P-C).", "HSE06-D3(BJ) single points on 3 structures in the DFT code, with a search for lower electronic states (87 atoms): 2,704 s on 16 vCPUs (Intel Xeon).", "ωB97M-V single points on 3 structures in the DFT code, with a search for lower electronic states (87 atoms): 4,529 s on 16 vCPUs (Intel Xeon).", "r²SCAN+rVV10 force constants by finite differences in the DFT code, 4 runs (84 to 87 atoms): 635 to 1,447 s each on 16 vCPUs (AMD EPYC 9755, Intel Xeon).", "r²SCAN+rVV10 force constants by finite differences in the DFT code (3 atoms): 32 s on 8 vCPUs (AMD EPYC).", "single points of a molecule or a capped cluster in HSE06-D3(BJ), ωB97M-V, r²SCAN+rVV10, in a triple-zeta basis, in the DFT code, 5 runs (3 to 25 atoms): 2 to 72 s each on 8 vCPUs (AMD EPYC, Intel Xeon).", "CCSD(T) of a molecule or a capped cluster in a triple-zeta basis, with MP2 in a quadruple-zeta one, in the DFT code, 4 runs (22 to 25 atoms): 213 to 480 s each on 16 vCPUs (Intel Xeon).", "CCSD(T) of a molecule or a capped cluster in a triple-zeta basis, with MP2 in a quadruple-zeta one, in the DFT code (3 atoms): 3 s on 8 vCPUs (AMD EPYC)."]}